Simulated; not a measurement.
{"material": "amorphous Zn₃₂Al₂₅In₂₅Zr₁₈ oxide", "nominal_atomic_percent": {"Al": 10.29, "In": 10.29, "O": 58.85, "Zn": 13.17, "Zr": 7.41}, "how_its_cells_were_made": "The learned potential PET-MAD-S 1.6 cooled 6 melts of about 99 atoms (starting temperature 3100 to 3700 K) at 69 to 81 K/ps, with its pressure corrected to DFT's, to 45% of their starting temperature, and then to 300 K in a few ps. VASP, in r²SCAN+rVV10 without spin, then relaxed each glass's atoms and volume at 0 K. Springs kept the hot anions from pairing. So fast a quench leaves more disorder than a real glass has, and the composition may really crystallise or unmix.", "cell": "Number 5 of 6. One cell's values scatter about the glass's.", "atoms_in_the_cell": {"Al": 11, "In": 11, "O": 60, "Zn": 13, "Zr": 7}, "structure": {"method": "A learned potential's quench, last relaxed in r²SCAN+rVV10 by our DFT code.", "cubic_cell_side_angstrom": 10.745, "positions_angstrom": {"Al": [[6.37, 2.31, 1.47], [0.65, 2.53, 8.73], [1.96, 2.51, 4.3], [3.07, 9.23, 5.91], [9.86, 3.48, 6.21], [10.67, 7.61, 2.53], [0.37, 4.38, 0.65], [8.37, 0.83, 5.39], [7.32, 5.13, 6.6], [2.65, 6.07, 6.53], [6.84, 2.93, 4.53]], "In": [[0.77, 5.12, 3.92], [8.21, 7.28, 4.58], [4.8, 0.8, 4.2], [9.5, 9.99, 8.17], [2.87, 7.04, 1.43], [8.69, 10.18, 2.31], [3.83, 3.74, 1.89], [4.07, 1.93, 9.51], [2.86, 4.76, 9.72], [4.94, 6.37, 4.74], [4.0, 8.03, 8.7]], "O": [[10.42, 7.86, 0.81], [10.26, 9.12, 3.28], [10.61, 2.89, 10.33], [6.68, 1.22, 5.11], [5.25, 1.76, 7.65], [9.08, 10.26, 6.21], [2.26, 0.57, 10.48], [2.59, 4.0, 3.53], [4.66, 2.16, 0.81], [7.06, 0.72, 0.82], [4.47, 7.3, 2.9], [9.41, 5.15, 0.3], [4.6, 9.97, 5.49], [9.03, 0.86, 3.77], [8.26, 3.66, 3.85], [5.47, 6.71, 9.2], [1.35, 5.8, 0.04], [6.66, 6.72, 6.06], [2.55, 6.37, 8.28], [7.3, 8.83, 3.41], [7.98, 0.48, 9.08], [6.43, 4.11, 1.15], [3.9, 4.98, 5.98], [10.51, 4.08, 2.33], [4.74, 3.95, 9.18], [4.1, 5.46, 0.67], [2.02, 3.46, 0.75], [7.28, 6.42, 0.68], [9.61, 7.78, 5.95], [1.25, 1.47, 3.02], [9.46, 6.4, 3.08], [0.36, 9.09, 9.19], [0.36, 3.13, 4.98], [3.79, 0.01, 2.64], [2.36, 2.92, 8.67], [5.69, 2.57, 3.17], [3.02, 9.63, 7.66], [1.07, 5.8, 5.86], [5.31, 8.88, 0.74], [3.34, 1.96, 5.24], [3.48, 7.52, 5.93], [8.14, 8.5, 9.0], [1.89, 9.24, 1.7], [8.63, 2.24, 6.44], [6.77, 6.05, 3.39], [10.06, 6.47, 8.83], [7.91, 8.89, 0.79], [1.63, 9.76, 5.12], [6.32, 3.87, 5.93], [7.67, 3.16, 9.51], [0.18, 0.9, 8.33], [1.42, 6.78, 2.88], [5.8, 9.17, 8.21], [7.49, 5.42, 8.34], [8.33, 2.68, 1.52], [2.89, 8.29, 10.42], [10.07, 0.37, 0.83], [8.99, 5.02, 6.06], [4.81, 0.03, 9.9], [10.52, 3.73, 7.82]], "Zn": [[10.52, 9.3, 5.23], [5.07, 10.65, 7.23], [6.82, 7.52, 7.88], [1.06, 7.25, 9.45], [7.18, 2.15, 7.87], [1.7, 10.5, 8.7], [10.29, 6.32, 6.94], [9.21, 4.57, 9.05], [4.41, 3.18, 6.45], [1.28, 1.67, 1.05], [9.93, 2.41, 3.19], [1.74, 10.3, 3.29], [0.51, 9.63, 0.37]], "Zr": [[8.81, 1.74, 10.6], [8.93, 7.23, 10.44], [6.34, 7.71, 2.03], [3.62, 10.1, 0.79], [6.18, 4.99, 10.01], [6.66, 9.87, 10.1], [8.25, 4.78, 2.13]]}}, "density": {"method": "The volume that VASP's r²SCAN+rVV10 gave after the learned potential's quench.", "known_error": "It was 4% from the measured density (root mean square) in 45 oxide glasses and dense films.", "g_per_cm3": 5.37}, "thermal_conductivity": {"method": "Calculated by the harmonic theory of Allen and Feldman, in r²SCAN+rVV10 without spin, by our plane-wave PAW DFT code. That relaxed the cell's atoms again at its volume, to 0.003 eV/Å, and found its force constants by perturbation theory, at 500 eV and Γ. They were interpolated to 4×4×4 wavevectors, with the long-ranged forces of the Born charges. A mode's diffusivity sums its couplings to the others by the heat flux, and we gave that sum's delta function a Gaussian's standard deviation of 1.1 meV, which is four spacings of the lower half of the modes. The modes have Bose–Einstein statistics, and the structure is frozen at every temperature. Anharmonicity, the long free paths of sound waves, any electrons' heat and a film's interfaces are left out.", "known_error": "It usually reads low, and it failed its check on films. For about 55 bulk oxide glasses at room temperature, it gave a median 0.8 of the measured value, and 0.65 to 1.1 for eight in ten. About a quarter of those were measured as diffusivities, which we multiplied by our own heat capacities. For 19 oxide and nitride films the median was 0.8 too, but that range was 0.5 to 1.6, and it predicted the changes between one laboratory's films no better than assuming none. In–Zn and In–Ga–Zn oxides read 0.45 to 0.75, and no oxide of Hf or Zr could be checked. Other temperatures are nearly unchecked, and the cold values can be much lower still, as Si₃N₄'s was at 100 K.", "at_300_k_w_per_m_k": 0.842, "along_x_y_and_z_at_300_k_w_per_m_k": [0.835, 0.897, 0.794], "by_temperature_w_per_m_k": {"100 K": 0.441, "150 K": 0.599, "200 K": 0.709, "250 K": 0.787, "300 K": 0.842, "400 K": 0.91, "500 K": 0.949, "600 K": 0.971}}, "dielectric_response": {"method": "Perturbation theory in r²SCAN+rVV10 by our DFT code, on a shifted 2×2×2 mesh, with the ions' part from the harmonic modes at Γ. One soft mode can dominate that part in a cell.", "known_error": "These weren't themselves checked against measurements. In 356 oxide cells both constants were a median 2% above those of a method in VASP, whose static constant erred by about 25% against measured oxides. That one was 1.6 to 1.8 times too high for five of nine films with much La or Zr, and only 0.4 to 0.6 of the four highest measured constants, those of Nb₂O₅, SrTa₂O₆, LaLuO₃ and a bismuth borate.", "electronic_dielectric_constant": 3.91, "static_dielectric_constant": 16.2, "mean_born_charges_e": {"Al": 2.77, "In": 3.23, "O": -2.13, "Zn": 2.18, "Zr": 4.76}}, "run_times": ["r²SCAN+rVV10 relaxation, perturbation theory with a field and Allen–Feldman sums in our DFT code (102 atoms): 568 s on 16 vCPUs (AMD EPYC)."]}